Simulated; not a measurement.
{"formula": "Nb2VRh9", "space_group": "P4/mmm", "property": "optical response and colour of a metal", "method": {"name": "r²SCAN", "program": "dft", "known_error": "In our tests on 21 metals, its reflectance near 633 nm missed the measured one by 4 percentage points in the median, but by 19 to 28 in copper, TiN and AuAl₂, and in an earlier test by 38 in VN."}, "notes": ["The spectrum is that of independent particles, without local fields or spin–orbit coupling. The free electrons' damping isn't calculated, but taken as 0.1 eV. The transitions between bands are smeared by 0.1 eV, and their lifetimes, which would smooth peaks and dips, are left out.", "A reflectance is a flat surface's at normal incidence, and the colour is that of its mirror reflection in daylight. They and ε are means over polarisations. The film is free-standing and has that mean ε, and the sunlight is AM1.5G. The sphere is far smaller than the wavelength, and a value for a range is a mean over photon energy.", "The lowest plasmon is taken as the first energy at which ε₁ rises through zero with an ε₂ under 2, or under 5 if that zero is sharp. The strongest peak of energy loss can lie far higher. Over 8 eV ε₁ often grazes zero, so the plasmon can be many eV wide, and another zero could have counted. Its energy hasn't been tested against measurement."], "values": {"unscreened_plasma_energy_of_free_electrons_eV": 5.29, "least_unscreened_plasma_energy_over_polarisations_eV": 4.97, "polarisation_of_plasmon_and_onset": "none, as they are those of the mean ε", "lowest_plasmon_eV": 9.65, "interband_onset_eV": null, "reflectance_percent": {"450 nm": 70, "550 nm": 68, "633 nm": 66, "650 nm": 67}, "permittivity_at_633_nm": {"ε1": 1.3, "ε2": 49}, "interband_ε2": {"0.5 eV": 22, "0.75 eV": 46, "1 eV": 58, "1.25 eV": 52, "1.5 eV": 61, "2 eV": 48, "3 eV": 30, "5 eV": 7.4}, "colour_CIELAB": {"L*": 86, "a*": -1, "b*": -1, "C*": 2}, "sunlight_absorbed_by_an_opaque_piece_percent": 32, "daylight_through_a_10_nm_film_percent": 7, "width_of_hyperbolic_range_eV": 0.0, "absorption_of_a_small_sphere_in_water_um2_per_um3": {"400 to 700 nm": 6.3, "700 to 1350 nm": 2.3}, "mean_interband_ε2_from_800_to_2500_nm": 50}, "structure": {"cell": {"a": 3.837, "c": 11.503}, "sites": [["Nb", "2g", 0, 0, 0.331], ["V", "1a", 0, 0, 0], ["Rh", "1c", 0.5, 0.5, 0], ["Rh", "2e", 0, 0.5, 0.5], ["Rh", "2h", 0.5, 0.5, 0.3311], ["Rh", "4i", 0, 0.5, 0.1605]], "relaxed_in": "r²SCAN", "starting_structure": "a calculated one from the Alexandria database"}, "ground_state": {"method": "r²SCAN", "program": "dft", "energy_above_hull_meV_per_atom": 12, "magnetic_order": "none"}, "notes_on_the_results": {"notes": ["The free electrons' plasma energy is 5.29 eV (5.4 across c and 5.0 along c). The mean ε₁ first rises through zero at 0.63 eV, but with an ε₂ of 41 that is too damped to count as a plasmon. The lowest zero that is sharp, or has little loss, is the plasmon at 9.65 eV.", "Up to 8 eV, the mean ε₂ of the transitions between bands has a local peak of 61 at 1.5 eV. It is already over 1 at 0.3 eV, the lowest energy that is looked at, so no onset is given. A clear window, in which it stays under 1 just above the plasmon, is looked for only where the plasmon lies under 5 eV.", "The absorption of a small sphere of it in water has no strong, clear peak between 0.5 and 5 eV, but rises to 42 μm² per μm³ by 5 eV. The sphere's plasmon needs ε₁ near −3.5 and a small ε₂.", "From 1.83 eV to 1.90 eV, ε₁ is negative for one polarisation and positive for another. But to count as hyperbolic it has to be larger in size than ε₂ in both, and no such range is 0.05 eV wide. Within that stretch it comes nearest at 1.88 eV, where ε is −0.18 + 49i across c and 3.6 + 52i along c."]}, "run_times": {"this_property": ["r²SCAN single point with independent-particle optics (12 atoms, 384 k-points, 192-point k-mesh for the optics, 211 bands, k·p interpolation between the k-points): 3.6 min on 4 vCPUs (Intel Xeon)."]}}